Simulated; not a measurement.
{"formula": "C12H8MnN2Se3Sn", "space_group": "P-1", "property": "magnetic ground state among collinear orders", "method": {"name": "r²SCAN+rVV10", "program": "dft", "known_error": "On insulators without a U in our tests, it told rightly whether a magnet has a net moment or is an antiferromagnet in 124 of 135, missed measured ordered moments by 0.4 μB on average, and gave an order to 9 of 22 that really have none. Its competing phases and elements may have used any of our builds. Put on one zero, their energies agreed within 0.13 meV per atom in nine of ten, but about one magnetic run in fifty ended in another state."}, "notes": ["The moments are spins alone, and a site's is that within a sphere whose radius is about 0.4 of its atom's shortest bond.", "The values with spin–orbit coupling rest on a further run, with no atom moved and the spins started along c. All the others leave it out.", "Without a U, the gap in r²SCAN+rVV10 of a compound with moments on an open d shell can be several times too narrow."], "caution": "Some of these results are doubtful; see the notes after them.", "values": {"magnetic_order": "antiferromagnetic", "kind_of_order_is_decided_in_this_method": true, "net_moment_μB_per_formula_unit": 0.0, "site_moments_μB": {"Mn": [4.1, -4.1]}, "with_spin_orbit": {"sizes_of_spin_moments_μB": {"Mn": 4.1}}, "without_it_on_the_same_k_points": {"sizes_of_spin_moments_μB": {"Mn": 4.1}}, "list_of_orders": [{"order": "spins opposed in all of the Mn–Mn pairs at 3.56 Å, none at 7.04 Å, all at 7.63 Å and none at 9.01 Å", "energy_meV_per_magnetic_atom": -24}, {"order": "spins opposed in all of the Mn–Mn pairs at 3.56 Å, all at 7.04 Å, all at 7.63 Å and none at 9.01 Å", "energy_meV_per_magnetic_atom": -24}, {"order": "spins opposed in all of the Mn–Mn pairs at 3.56 Å, none at 7.04 Å, all at 7.63 Å and all at 9.01 Å", "energy_meV_per_magnetic_atom": -24}, {"order": "the ground state's order (spins opposed in all of the Mn–Mn pairs at 3.56 Å, all at 7.04 Å, all at 7.63 Å and all at 9.01 Å)", "energy_meV_per_magnetic_atom": -24}, {"order": "parallel spins", "energy_meV_per_magnetic_atom": 0}]}, "structure": {"cell": {"a": 9.719, "b": 10.041, "c": 10.085, "alpha": 117.22, "beta": 112, "gamma": 96.56}, "sites": [["N", "2i", 0.0287, 0.1584, 0.4112], ["N", "2i", 0.1837, 0.3298, 0.7548], ["H", "2i", 0.0892, 0.1276, 0.9953], ["H", "2i", 0.1106, 0.7818, 0.1479], ["H", "2i", 0.1325, 0.8823, 0.8168], ["H", "2i", 0.2277, 0.5197, 0.9843], ["H", "2i", 0.3209, 0.8325, 0.4197], ["H", "2i", 0.4349, 0.4569, 0.1587], ["H", "2i", 0.4633, 0.9894, 0.7345], ["H", "2i", 0.5038, 0.2197, 1.0116], ["Mn", "2i", 0.0156, 0.3878, 0.5866], ["Sn", "2i", 0.3174, 0.5206, 0.458], ["C", "2i", 0.0216, 0.0621, 0.8576], ["C", "2i", 0.0472, 0.9255, 0.7581], ["C", "2i", 0.0888, 0.8879, 0.2218], ["C", "2i", 0.1369, 0.1092, 0.4905], ["C", "2i", 0.1729, 0.9746, 0.4005], ["C", "2i", 0.2198, 0.2008, 0.6728], ["C", "2i", 0.2601, 0.4171, 0.9235], ["C", "2i", 0.2934, 0.9342, 0.4923], ["C", "2i", 0.3363, 0.1558, 0.76], ["C", "2i", 0.372, 0.0212, 0.6655], ["C", "2i", 0.3757, 0.3806, 0.0208], ["C", "2i", 0.4136, 0.2496, 0.939], ["Se", "2i", 0.0949, 0.4828, 0.2047], ["Se", "2i", 0.2272, 0.6357, 0.6779], ["Se", "2i", 0.4107, 0.2844, 0.4298]], "relaxed_in": "r²SCAN+rVV10", "starting_structure": "a measured one from the Crystallography Open Database"}, "ground_state": {"method": "r²SCAN+rVV10", "program": "dft", "energy_above_hull_meV_per_atom": 157}, "notes_on_the_results": {"notes": ["By their coarse meshes of k-points, the list's energies can be several meV off.", "Spins are opposed in all of the Mn–Mn pairs at 3.40 Å. The spins form alternating (0 1 −1) layers, 3.4 to 5.1 Å apart.", "This is the lowest state found from 16 collinear starts. The list's distances and energies, per Mn, are from rougher runs with fewer k-points, on the structure relaxed from parallel spins. With the two compared states relaxed and with the full k-points, this state lies 29 meV per Mn below parallel spins. The order that is lowest in the list has no final run to set against this one, so the pattern of the opposed spins is in doubt. The list leaves out further states, from −24 up."]}}